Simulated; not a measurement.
{"series": "Capture at the (-1/-2) level of v_Ga in zinc-blende GaAs, alone and with a neighbouring defect", "what_changes": "the neighbour", "about": "These values are gathered from the members' own records, and the series may have further members that aren't given here. A pair of members is compared in the methods that have both. The methods disagree on it if two put it in opposite orders, each by more than any stated margin, and it's otherwise too close to tell if one is within that margin. Signs are counted likewise. A percentage is null where the mean size is within the margin. Agreement between methods doesn't show that they're right.", "quantities": [{"quantity": "the level above the valence band, in eV", "methods_and_checks": ["DFT, in supercells of 120 to 224 sites, with the screened hybrid HSE06, r²SCAN with 1/ε∞ of exact exchange (DD-r²SCAN), the middle-range hybrid HISS and plain r²SCAN. Each has its own band edges and its own curves, along the line between the two charges' minima. A small v is a vacancy. HSE06's levels passed their lab check, missing 55 measured ones, mostly in Si, Ge and GaN, by 0.13 eV on average (10% of the gap), while HISS's and r²SCAN's failed it. HSE06's differences within a host missed by 0.14 eV, nearly their own mean size, its only three in oxides were about 0.4 eV too shallow, and no gate oxide or silicon nitride was checked."], "members": [{"member": "v_Ga"}, {"member": "v_As–v_Ga", "note": "-1 is never the stable charge."}, {"member": "v_Ga–H_i", "HSE06": 0.45}, {"member": "Be_Ga–v_Ga", "note": "Its own record has further notes."}, {"member": "B_Ga–v_Ga"}, {"member": "C_As–v_Ga", "note": "Its own record has further notes."}, {"member": "N_As–v_Ga", "note": "Its own record has further notes."}, {"member": "O_As–v_Ga", "HSE06": 0.49, "HISS": 0.7}, {"member": "Mg_Ga–v_Ga", "note": "-1 is never the stable charge. Its own record has further notes.", "HSE06": 0.45, "HISS": 0.66}, {"member": "Si_As–v_Ga", "note": "-1 is never the stable charge.", "HSE06": 0.43}, {"member": "Si_Ga–v_Ga"}, {"member": "S_As–v_Ga", "HSE06": 0.49}, {"member": "Zn_Ga–v_Ga", "note": "Its own record has further notes. The search for starts, in HSE06 or r²SCAN, met a state well under its own lowest Zn_Ga–v_Ga(-1), at this charge or another, in which the host had rearranged further or another defect had formed. That state wasn't taken as a start. The search for starts, in HSE06 or r²SCAN, met a state well under its own lowest Zn_Ga–v_Ga(-2), at this charge or another, in which the host had rearranged further or another defect had formed. That state wasn't taken as a start.", "HISS": 0.69}, {"member": "As_Ga–v_Ga", "HSE06": 1.25, "HISS": 1.46}, {"member": "Se_As–v_Ga", "HSE06": 0.49, "HISS": 0.7}, {"member": "Sn_Ga–v_Ga", "HISS": 0.7}, {"member": "Te_As–v_Ga", "HISS": 0.7}]}, {"quantity": "the mean of the two charges' relaxation energies, in eV"}, {"quantity": "the classical barrier to capturing an electron, in eV, where the level is in the gap and the curves give one under 2.5"}, {"quantity": "the classical barrier to capturing a hole, in eV, where the level is in the gap and the curves give one under 2.5"}]}